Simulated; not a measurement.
{"formula": "La4CoSi", "space_group": "P-1", "property": "magnetic ground state among collinear orders", "method": {"name": "r²SCAN", "program": "dft", "known_error": "On metals of V to Ni other than oxides and halides in our tests, it told rightly whether a magnet has a net moment or is an antiferromagnet in 82 of 96, made strong magnets' net moments 14% too large on average, and gave moments to 13 of 22 that have no magnetic order. Its competing phases and elements may have used any of our builds. Put on one zero, their energies agreed within 0.13 meV per atom in nine of ten, but about one magnetic run in fifty ended in another state."}, "notes": ["The moments are spins alone, and a site's is that within a sphere whose radius is about 0.4 of its atom's shortest bond.", "A label such as La3 counts that element's sites, in the structure's order.", "r²SCAN puts the magnetic metals Cr, Fe and Co too low in energy beside many of their compounds, so one that has been made can seem unstable, most of all where that element is among its competing phases.", "Plain r²SCAN's moments in the antiferromagnetic metals that we tested were about right where the measured ones are large, but 1 to 2 μB too high where those are about 2 μB or less. Plain r²SCAN also gives moments, small or large, to many metals that have no magnetic order."], "caution": "Some of these results are doubtful; see the notes after them.", "structure": {"cell": {"a": 6.418, "b": 7.665, "c": 8.375, "alpha": 112.56, "beta": 104.38, "gamma": 99.57}, "sites": [["La", "2i", 0.0576, 0.2448, 0.3691], ["La", "2i", 0.2166, 0.3183, 0.8811], ["La", "2i", 0.3366, 0.9334, 0.1054], ["La", "2i", 0.372, 0.7239, 0.4105], ["Co", "2i", 0.1589, 0.9946, 0.4449], ["Si", "2i", 0.4095, 0.6276, 0.7515]], "relaxed_in": "r²SCAN", "starting_structure": "a calculated one from the Alexandria database"}, "values": {"magnetic_order": "antiferromagnetic", "kind_of_order_is_decided_in_this_method": false, "net_moment_μB_per_formula_unit": 0.0, "site_moments_μB": {"La3": [0.12, -0.12], "La2": [0.09, -0.09], "La4": [0.03, -0.03], "Co": [0.12, -0.12]}}, "ground_state": {"method": "r²SCAN", "program": "dft", "energy_above_hull_meV_per_atom": 62}, "notes_on_the_results": {"notes": ["By their coarse meshes of k-points, the list's energies can be several meV off.", "The crystal's relaxation began in space group C2/c with 12 atoms in the primitive cell, and didn't keep that symmetry.", "The magnetic order is undecided, since the lowest states are too close to rank with confidence. One of them has a net moment of 0.7 μB per formula unit, and the values are for another. Spins are opposed in all of the Co–Co pairs at 2.44 Å and in all of the Co–La2 pairs at 2.97 Å. DFT often gives a metal weak moments that the real one lacks, so this one's may not be real.", "This is the lowest state found from 18 collinear starts. The list's distances and energies, per magnetic atom, are from rougher runs with fewer k-points, on one structure from earlier in the search, far from the final one. With the two compared states relaxed and with the full k-points, this state lies 2.7 meV per magnetic atom below parallel spins. The list leaves out further states, from −0.4 up. The atoms that count as magnetic here are half of the La and all of the Co.", "Parallel spins gain 13.3 meV per magnetic atom by a distortion that changes the crystal's symmetry, to which an opposed order led, and the comparison allows for that."]}}